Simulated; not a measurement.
{"formula": "Cd2ZnTe2Se", "space_group": "Cmc2_1", "property": "point defect", "of": {"defect": "Cd on Zn's site"}, "method": {"name": "HSE06 supercell at one k-point, with the atoms held where r²SCAN+rVV10 left them after a search in PBEsol, and corrected for its size", "program": "VASP 6.6.1, with our DFT code for the band gap and the permittivities, and pydefect 0.10.1 for the correction", "known_error": "This sort of defect wasn't checked systematically, but donors' levels deeper than 0.1 eV were 0.3 eV from measured ones on average, and anion vacancies' 0.5 eV."}, "notes": ["Charges from +2 to −2 were calculated, in a supercell of 48 atoms whose images lie 10.4 Å apart. There, at one mean-value k-point, away from Γ, VASP relaxed 15 defect structures with PBEsol, and then, with r²SCAN+rVV10, the best at each charge that the defect held. A relaxation stops, often at its first step in the second functional, once it is predicted to gain under 4 meV more in the first or 8 meV in the second, and that gain is counted. One that runs out of steps may have up to 50 meV left. The size correction (after Kumagai and Oba) uses a static permittivity of 10.0 to 10.5 by axis.", "An electron that might trap itself beside it wasn't sought. Only the nearest neighbours are listed, so longer bonds may be left out.", "The remaining notes are on the crystal's structure and ground state.", "The gap in r²SCAN+rVV10 is typically 20 to 30% too narrow, by our tests.", "With spin–orbit coupling a gap in r²SCAN+rVV10 is usually too narrow, so it needn't be nearer the real one than the gap without."], "structure": {"cell": {"a": 13.283, "b": 7.594, "c": 7.158}, "sites": [["Cd", "8b", 0.1564, 0.1779, 0], ["Zn", "4a", 0, 0.3558, 0.4768], ["Te", "8b", 0.1562, 0.1794, 0.6063], ["Se", "4a", 0, 0.3562, 0.1321]], "relaxed_in": "r²SCAN+rVV10", "starting_structure": "a calculated one from the Alexandria database"}, "values": {"host_band_gap_eV": 1.75, "stable_charges": [0], "transition_levels": []}, "ground_state": {"method": "r²SCAN+rVV10", "program": "our DFT code", "energy_above_hull_meV_per_atom": 30, "magnetic_order": "none"}, "notes_on_the_results": {"notes": ["VASP then ran HSE06 on one of the defect's structures and on the perfect cell, with the atoms held. Those are the states that were stable in r²SCAN or might become so, and the hybrid hasn't tested any other charge. The valence-band top is the perfect cell's highest level, moved by r²SCAN's step from its k-point to the true top, and the gap of 1.7 eV is HSE06's by our DFT code. These values leave out spin–orbit coupling, which narrows the ground state's gap by 0.20 eV.", "The defect is neutral at every Fermi level, with no level found in the gap. No positive state was found to be stable in the gap. No negative state was found to be stable in the gap.", "Counting from the valence-band top, the study from r²SCAN+rVV10's energies, in the same gap, has no level in the gap.", "At a charge of 0, it has 2 Se at 2.62 Å and 2 Te at 2.78 Å, where Zn had 2 Se at 2.46 Å and 2 Te at 2.64 Å."]}, "run_times": {"this_property": ["Our DFT code, r²SCAN single point, 2 runs (12 atoms): 11 s (36 k-points) and 20 s (120 k-points) on 4 vCPUs (AMD EPYC 9R45).", "Our DFT code, r²SCAN single point with band energies, 3 runs (12 atoms): from 31 s (64 k-points, bands at 4 k-points) to 43 s (36 k-points, bands at 51 k-points) on 4 vCPUs (Intel Xeon), summing to 1.9 min.", "Our DFT code, HSE06 single point (12 atoms, 48 k-points): 3.2 min on 16 vCPUs (AMD EPYC).", "Our DFT code, r²SCAN DFPT Γ-point phonons, permittivity and Born charges with their ground state (12 atoms, 72 k-points, 6×6×6 k-mesh for the density and further k-points of its own for the field's response): 3.8 min on 16 vCPUs (Intel Xeon).", "pydefect, finite-size charge corrections, 12 runs: 2 to 3 s each on 4 vCPUs (Intel Xeon), summing to 25 s.", "Its runs, timed or not, include those on the perfect crystal, and the semilocal search for the defect's structures."]}}